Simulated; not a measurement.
{"formula": "CaScHfPt2", "space_group": "I-4m2", "property": "orbital make-up of the electronic states", "method": {"name": "r²SCAN, with Löwdin's projections of the states", "program": "our DFT code", "known_error": "In our tests on 61 crystals, our DFT code and VASP agreed within 0.05 eV on a centre and 1 point on a share nine times in ten, but another choice of orbitals often changes a share by 10 to 60% of itself, and typically moves a centre by 0.1 eV, or by 0.3 for an early metal's d and 0.7 for a metal's p."}, "notes": ["Our DFT code projects the states on free atoms' orbitals, made orthogonal by Löwdin's method, and our own script averages over energy, so counts and shares are approximate.", "A shell's centre is the mean energy of the middle 80% of its filled states, over all its element's atoms, and its marks are the means around their 10% and 90% points. Its count includes its share of the bonds, so a formally empty shell has one too.", "Energies are from the Fermi level, and states are counted down to −12 eV, or −17 for Sc 3d and Hf 5d. A shell may have gaps between its marks, so its centre is a mean and needn't be a level. Weight in a distant band can pull a mark far out, and the centre too.", "Densities of states are of both spins, and are converged to about 5%, except beside narrow peaks and in dips. Those at the Fermi level are averaged over about 0.1 eV, so beside a steep edge they take in its tail.", "The rest of the states lies in shells that aren't named, such as most elements' outer s, or in no orbital, as between the atoms. Most metals' empty p shells aren't projected on, so their neighbours' counts and shares take in part of that weight.", "The empty d shell of Ca is projected on for the shares, and not for the counts.", "The d shells of Ca and Sc are wide enough to take in part of the neighbours' states, so their weight in the filled states and at the Fermi level can be too high.", "These states are calculated without spin–orbit coupling, which would split Hf 5d and Pt 5d."], "structure": {"cell": {"a": 4.519, "c": 11.021}, "sites": [["Ca", "2a", 0, 0, 0], ["Sc", "2c", 0, 0.5, 0.25], ["Hf", "2d", 0, 0.5, 0.75], ["Pt", "4e", 0, 0, 0.3813]], "relaxed_in": "r²SCAN", "starting_structure": "a calculated one from the Alexandria database"}, "values": {"filled_shells": {"Sc 3d": {"electrons_per_atom": 1.9, "centre_eV": -2.33, "lower_mark_eV": -4.6, "upper_mark_eV": -0.2}, "Hf 5d": {"electrons_per_atom": 3.1, "centre_eV": -2.45, "lower_mark_eV": -4.7, "upper_mark_eV": -0.2}, "Pt 5d": {"electrons_per_atom": 8.9, "centre_eV": -4.01, "lower_mark_eV": -4.9, "upper_mark_eV": -2.9}}, "states_at_the_fermi_level_per_eV_per_atom": 0.75, "mean_states_per_eV_per_atom_in_ranges_from_the_fermi_level": {"−1.5 to 0 eV": 0.49, "−0.3 to 0 eV": 0.79, "0 to 0.3 eV": 0.61, "0 to 1.5 eV": 0.72}, "shares_at_the_fermi_level_percent": {"Hf 5d": 33, "Sc 3d": 22, "Ca 3d": 11, "Pt 5d": 6, "the rest": 27}, "states_at_the_fermi_level_per_eV_per_atom_of_its_element": {"Ca 3d": 0.42, "Sc 3d": 0.83, "Hf 5d": 1.25, "Pt 5d": 0.12}}, "ground_state": {"method": "r²SCAN", "program": "our DFT code", "energy_above_hull_meV_per_atom": 51, "magnetic_order": "none"}, "notes_on_the_results": {"notes": ["Within 1.5 eV of the Fermi level the density of states, per eV and atom and averaged over about 0.1 eV, is highest (1.53) at the upper end of that range. Within 1.5 eV of the Fermi level it is lowest (0.24) at −1.15 eV."]}, "run_times": {"this_property": ["Our DFT code, r²SCAN single point with density of states, 2 runs (5 atoms, 9×9×9 k-mesh, 16×16×16 k-mesh for the density of states): 86 to 88 s each on 4 vCPUs (AMD EPYC).", "Of these, the runs added for the analysis of the shells (methods run: r²SCAN) used 5.9 vCPU-minutes.", "Of these, the runs added for the analysis of the Fermi level (methods run: r²SCAN) used 5.7 vCPU-minutes.", "A calculation may also rest on runs that weren't added for it."]}}